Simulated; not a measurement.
{"material": "Ti₃Rh₅ on GaN(000-1)", "family": "contacts to nitride semiconductors", "design": {"semiconductor": "GaN", "face": "(000-1)", "contact": "Ti3Rh5"}, "name": "Ti₃Rh₅ on GaN(000-1)", "semiconductor": "GaN", "semiconductor_face": "(000-1)", "contact": "Ti3Rh5", "contact_structure": "relaxed from COD 1523696", "contact_space_group": "Pbam", "spin": "none, so any magnetic order is left out", "terminating_element": null, "segregated_element": null, "method": "Periodic cells of alternating semiconductor and contact, each with two interfaces and its own orientation of the contact, which takes the strain. The learned potential PET-MAD chose each cell's endings and arrangement. Our DFT code then relaxed all but the semiconductor's middle in r²SCAN (PAW, 480 eV). A barrier joins r²SCAN's Fermi level to the bulk's HSE06 band edges through the electrostatic potential in that middle, with spin–orbit coupling in the valence edge. It is the named face's, and the interface energy is the mean of that face's and the opposite one's. The interface energy is against the bulk semiconductor and the strained contact, whose strain energy is the learned potential's, at the chemical potentials given, which are in the middle of any range that is left free, and against the pure element for any added atoms. That with no reservoir has each cell at the potentials that favour it least, of those that the two crystals allow. A relaxation has settled once its forces are under 0.12 eV/Å and the next step promises under 0.03 eV, or once they are under 0.35 eV/Å and two steps have gained under 0.03 eV.", "check_against_measurements": {"summary": "This method failed its comparison with measurements on such contacts. Against published electron barriers of 13 contacts on GaN and AlN, it was 1.16 eV off (root mean square), though studies of n-type and p-type layers differ by more than that among themselves. Within one study, the difference between two contacts was 1.00 eV off, which is worse than the 0.42 eV of predicting none. AlGaN₂, BN, most compounds and interface energies are unchecked. That comparison came before the search was made to favour stoichiometric faces, and a rerun of most of its cases was still worse than predicting none. The calculated gaps of GaN and AlN are 3.15 and 5.61 eV, against a measured 3.43 (Liu et al., MRS Proceedings) and 6.02 (Physical Review B 82, 075208, 2010). So these values are this method's, and aren't known to be a real contact's.", "properties": {}}, "notes": ["with one cell, the barrier is that of the arrangement found, and another search could give a different one", "on this polar face the barrier is rough, as the potential's slope in the semiconductor's middle is followed in a straight line to the face", "every interface is clean and at 0 K; the search lets the outer 3 to 4 Å of each crystal mix, which for a reactive metal can take up most or all of the contact, as that may be only 11 Å thick", "the search is short and can miss the lowest arrangement, and the barriers have no image lowering or band bending", "the k-mesh is shifted to leave out the zone's centre, so states at a band's very edge aren't sampled; a negative barrier means that the Fermi level lies in the band, and its size is rough", "VASP supplied the band edges' small steps from the k-mesh to the true extrema, and the spin–orbit shift", "in choosing the cells, any more or less N than a stoichiometric face has was priced at whichever end of the semiconductor's range of chemical potentials favours it least", "the search could add or remove outer atoms, so the element that meets the contact needn't be the one that usually ends this face"], "electron_barrier_eV": 0.59, "hole_barrier_eV": 2.56, "hse06_band_gap_eV": 3.15, "interface_energy_J_per_m2": 1.66, "interface_energy_with_no_reservoir_J_per_m2": 2.12, "values_are": "means over the cells", "cells_without_a_result": 0, "barrier_standard_error_eV": 0.27, "barrier_standard_error_is": "from the 0.27 eV by which such a contact's cells usually scatter", "chemical_potentials_against_the_elements_eV": {"Ga": -0.65, "N": -0.65, "Ti": -1.12, "Rh": -0.67}, "cells": [{"contact_face": "(010)", "contact_strains_percent": [3.5, 2.9], "area_angstrom2": 70.4, "formula": "Ga73N73Rh54Ti36", "electron_barrier_eV": 0.59, "hole_barrier_eV": 2.56, "interface_energy_J_per_m2": 1.66, "rough_electron_barrier_at_the_opposite_face_eV": 1.11, "k_mesh": [6, 2, 1], "largest_force_eV_per_angstrom": 0.016, "relaxation_settled": true, "thickest_mixed_layer_angstrom": 0.4, "contact_atoms": 90, "contact_atoms_over_3.6_angstrom_from_the_semiconductors": 66, "structure_from_the_learned_potential": {"lattice_angstrom": [[4.783, 2.761, 0.0], [-6.377, 11.045, 0.0], [-5.346, 4.007, 43.078]], "species": ["Ti", "Ti", "Ti", "Rh", "Rh", "Rh", "Rh", "Ti", "Rh", "Rh", "Ti", "Ti", "Rh", "Rh", "Ga", "Rh", "Ti", "Ti", "N", "Ga", "Ga", "N", "N", "Ga", "Ga", "Ga", "Ga", "Ga", "N", "N", "N", "N", "N", "Ga", "N", "Ga", "Ga", "Ga", "Ga", "Ga", "Ga", "N", "Ga", "N", "N", "N", "N", "N", "N", "Ga", "N", "Ga", "Ga", "Ga", "Ga", "Ga", "Ga", "Ga", "Ga", "N", "N", "N", "N", "N", "N", "N", "N", "Ga", "Ga", "Ga", "Ga", "Ga", "Ga", "Ga", "Ga", "N", "N", "N", "N", "N", "N", "N", "N", "Ga", "Ga", "Ga", "Ga", "Ga", "Ga", "Ga", "Ga", "N", "N", "N", "N", "N", "N", "N", "N", "Ga", "Ga", "Ga", "Ga", "Ga", "Ga", "Ga", "Ga", "N", "N", "N", "N", "N", "N", "N", "N", "Ga", "Ga", "Ga", "Ga", "Ga", "Ga", "Ga", "Ga", "N", "N", "N", "N", "N", "N", "N", "N", "Ga", "Ga", "Ga", "Ga", "Ga", "Ga", "Ga", "Ga", "N", "N", "N", "N", "N", "N", "N", "N", "Ga", "Ga", "Ga", "Ga", "Ga", "Ga", "Ga", "Ga", "N", "N", "N", "N", "N", "N", "N", "N", "Ti", "Ti", "Ti", "Ti", "Rh", "Rh", "Ti", "Rh", "Rh", "Rh", "Ti", "Rh", "Ti", "Rh", "Rh", "Rh", "Ti", "Ti", "Ti", "Rh", "Rh", "Rh", "Rh", "Rh", "Rh", "Ti", "Ti", "Ti", "Rh", "Rh", "Rh", "Ti", "Ti", "Ti", "Rh", "Rh", "Rh", "Rh", "Rh", "Rh", "Ti", "Ti", "Ti", "Rh", "Rh", "Rh", "Rh", "Rh", "Rh", "Ti", "Ti", "Ti", "Rh", "Rh", "Rh", "Rh", "Rh", "Rh", "Ti", "Ti", "Ti", "Rh", "Rh", "Rh", "Ti", "Ti", "Ti", "Rh", "Rh", "Rh", "Rh", "Rh", "Rh"], "cartesian_positions_angstrom": [[-0.307, 7.195, -15.407], [1.829, 3.522, -15.402], [-2.384, 10.846, -15.389], [-2.526, 5.888, -15.043], [-4.734, 9.516, -15.165], [-0.515, 2.183, -15.076], [2.244, 1.323, -14.119], [2.351, 6.318, -13.847], [-0.038, 4.961, -13.801], [-2.066, 8.493, -13.82], [0.324, 10.006, -13.87], [-1.8, 13.615, -13.872], [0.52, 7.726, -12.969], [2.52, 3.951, -12.861], [-3.904, 10.034, -12.945], [-1.629, 11.284, -12.91], [-1.766, 6.337, -12.582], [0.285, 2.56, -12.826], [-0.272, 0.816, -12.253], [0.199, 5.36, -11.055], [-1.593, 8.502, -11.01], [-1.632, 6.401, -10.495], [-0.003, 3.607, -10.152], [3.126, 5.441, -10.7], [1.404, 8.174, -10.701], [-4.792, 8.353, -10.758], [-3.128, 11.106, -10.66], [0.031, 0.108, -10.504], [-0.054, 9.265, -10.067], [1.55, 6.371, -10.04], [-3.172, 9.225, -10.074], [-1.561, 12.046, -10.003], [-4.696, 12.0, -9.966], [1.76, 2.792, -10.581], [3.221, 3.716, -9.807], [1.575, 6.414, -8.1], [-0.024, 9.219, -8.12], [-3.177, 9.194, -8.119], [-1.577, 11.978, -8.037], [-4.749, 11.972, -8.011], [3.19, 3.693, -7.922], [1.564, 2.77, -7.415], [-1.595, 6.432, -8.233], [1.6, 8.29, -7.56], [-0.04, 5.513, -7.535], [-1.591, 8.24, -7.531], [-4.767, 8.282, -7.461], [-3.16, 11.025, -7.44], [3.177, 5.555, -7.423], [-0.018, 3.662, -8.132], [-1.568, 13.808, -7.401], [-4.771, 8.276, -5.503], [-3.174, 11.032, -5.484], [-3.185, 5.527, -5.553], [-1.591, 8.265, -5.538], [-1.599, 2.784, -5.477], [-0.017, 5.526, -5.537], [0.013, -0.004, -5.458], [1.58, 2.766, -5.468], [-1.582, 11.955, -4.865], [-4.767, 11.965, -4.861], [-0.001, 9.189, -4.9], [-3.174, 9.189, -4.88], [1.572, 6.452, -4.895], [-1.602, 6.436, -4.892], [3.189, 3.689, -4.871], [-0.006, 3.7, -4.866], [-1.594, 11.965, -2.917], [-4.783, 11.965, -2.917], [0.0, 9.204, -2.917], [-3.188, 9.204, -2.917], [1.594, 6.443, -2.917], [-1.594, 6.443, -2.917], [3.188, 3.682, -2.917], [0.0, 3.682, -2.917], [-4.783, 8.284, -2.277], [-3.188, 11.045, -2.277], [-3.188, 5.522, -2.277], [-1.594, 8.284, -2.277], [-1.594, 2.761, -2.277], [0.0, 5.522, -2.277], [0.0, 0.0, -2.277], [1.594, 2.761, -2.277], [-4.783, 8.284, -0.32], [-3.188, 11.045, -0.32], [-3.188, 5.522, -0.32], [-1.594, 8.284, -0.32], [-1.594, 2.761, -0.32], [0.0, 5.522, -0.32], [0.0, 0.0, -0.32], [1.594, 2.761, -0.32], [-1.594, 11.965, 0.32], [-4.783, 11.965, 0.32], [0.0, 9.204, 0.32], [-3.188, 9.204, 0.32], [1.594, 6.443, 0.32], [-1.594, 6.443, 0.32], [3.188, 3.682, 0.32], [0.0, 3.682, 0.32], [-1.594, 11.965, 2.277], [-4.783, 11.965, 2.277], [0.0, 9.204, 2.277], [-3.188, 9.204, 2.277], [1.594, 6.443, 2.277], [-1.594, 6.443, 2.277], [3.188, 3.682, 2.277], [0.0, 3.682, 2.277], [-4.783, 8.284, 2.917], [-3.188, 11.045, 2.917], [-3.188, 5.522, 2.917], [-1.594, 8.284, 2.917], [-1.594, 2.761, 2.917], [0.0, 5.522, 2.917], [0.0, 0.0, 2.917], [1.594, 2.761, 2.917], [-4.792, 8.297, 4.854], [-3.191, 11.058, 4.87], [-3.189, 5.526, 4.843], [-1.598, 8.3, 4.854], [-1.588, 2.751, 4.855], [0.01, 5.514, 4.856], [0.001, 0.003, 4.878], [1.602, 2.755, 4.865], [-1.596, 11.968, 5.543], [-4.784, 11.969, 5.545], [0.006, 9.214, 5.499], [-3.2, 9.211, 5.508], [1.605, 6.448, 5.496], [-1.591, 6.447, 5.47], [3.184, 3.682, 5.539], [0.002, 3.668, 5.513], [-1.587, 6.454, 7.379], [1.63, 6.453, 7.42], [0.019, 9.242, 7.426], [-3.234, 9.224, 7.439], [0.006, 3.632, 7.445], [3.179, 3.678, 7.49], [1.587, 0.925, 7.501], [-1.6, 11.969, 7.499], [-1.596, 8.304, 7.997], [0.012, 5.516, 7.985], [-3.166, 5.54, 8.081], [-3.197, 11.034, 8.141], [4.77, 2.771, 8.15], [3.176, 5.527, 8.159], [-0.003, 11.037, 8.172], [1.592, 2.765, 8.18], [0.032, 5.443, 9.85], [-1.628, 8.358, 9.868], [-3.072, 5.606, 10.0], [-3.166, 11.026, 10.088], [4.769, 2.76, 10.105], [3.159, 5.514, 10.126], [1.601, 2.767, 10.151], [-0.039, 11.036, 10.166], [-1.482, 6.512, 10.604], [1.51, 6.495, 10.7], [-1.62, 11.97, 10.709], [0.013, 9.1, 10.726], [-0.029, 3.722, 10.688], [-4.767, 11.954, 10.727], [-3.164, 9.151, 10.731], [3.184, 3.702, 10.822], [-0.071, 7.263, 11.744], [-2.79, 8.567, 12.626], [-0.312, 4.162, 12.629], [-4.55, 11.772, 12.68], [-1.885, 12.642, 12.747], [1.981, 5.974, 12.905], [3.331, 3.78, 12.879], [-0.074, 9.546, 13.033], [1.228, 2.892, 13.908], [-0.619, 6.688, 14.024], [-2.938, 5.409, 14.051], [-2.832, 10.378, 14.136], [-5.135, 9.07, 14.364], [-5.687, 11.462, 14.939], [-1.167, 3.835, 15.064], [-3.185, 7.626, 15.141], [1.187, 5.235, 15.336], [-3.204, 12.74, 15.377], [-0.958, 8.945, 15.418], [-1.234, 11.316, 16.475], [3.222, 4.051, 16.268], [1.081, 7.685, 16.336], [-3.64, 9.987, 16.721], [0.83, 2.645, 16.635], [-1.293, 6.264, 16.705], [-3.478, 7.518, 17.634], [-5.648, 11.246, 17.566], [-1.342, 3.842, 17.579], [-0.928, 8.966, 17.994], [-3.11, 12.709, 17.958], [1.202, 5.312, 17.95], [-2.869, 10.358, 19.026], [1.391, 2.992, 19.028], [-0.725, 6.647, 19.044], [-0.475, 11.738, 19.055], [3.773, 4.362, 19.028], [1.664, 8.033, 19.053], [-2.636, 8.028, 20.1], [-4.766, 11.706, 20.093], [-0.501, 4.333, 20.092], [-0.097, 9.488, 20.455], [-2.225, 13.182, 20.454], [2.041, 5.802, 20.445], [-2.205, 10.737, 21.364], [2.051, 3.363, 21.372], [-0.057, 7.05, 21.373], [-4.591, 9.355, 21.746], [-0.338, 1.981, 21.734], [-2.451, 5.674, 21.738], [-2.483, 8.118, 22.642], [-4.603, 11.796, 22.64], [-0.351, 4.424, 22.637], [-0.239, 9.414, 23.008], [-2.362, 13.088, 23.016], [1.897, 5.722, 23.0], [-2.854, 10.361, 24.08], [1.398, 2.978, 24.076], [-0.733, 6.669, 24.057], [-0.461, 11.74, 24.087], [3.791, 4.362, 24.082], [1.672, 8.056, 24.075], [-3.342, 7.632, 25.135], [-5.458, 11.302, 25.146], [-1.212, 3.922, 25.14], [-1.099, 8.919, 25.466], [-3.22, 12.589, 25.511], [1.022, 5.222, 25.456], [-1.099, 11.358, 26.456], [3.16, 3.992, 26.446], [0.968, 7.663, 26.384], [-3.512, 9.997, 26.831], [0.765, 2.599, 26.82], [-1.408, 6.281, 26.762]]}, "structure_relaxed_in_r2scan": {"lattice_angstrom": [[4.783, 2.761, 0.0], [-6.377, 11.045, 0.0], [-5.394, 3.963, 43.125]], "species": ["Ti", "Ti", "Ti", "Rh", "Rh", "Rh", "Rh", "Ti", "Rh", "Rh", "Ti", "Ti", "Rh", "Rh", "Ga", "Rh", "Ti", "Ti", "N", "Ga", "Ga", "N", "N", "Ga", "Ga", "Ga", "Ga", "Ga", "N", "N", "N", "N", "N", "Ga", "N", "Ga", "Ga", "Ga", "Ga", "Ga", "Ga", "N", "Ga", "N", "N", "N", "N", "N", "N", "Ga", "N", "Ga", "Ga", "Ga", "Ga", "Ga", "Ga", "Ga", "Ga", "N", "N", "N", "N", "N", "N", "N", "N", "Ga", "Ga", "Ga", "Ga", "Ga", "Ga", "Ga", "Ga", "N", "N", "N", "N", "N", "N", "N", "N", "Ga", "Ga", "Ga", "Ga", "Ga", "Ga", "Ga", "Ga", "N", "N", "N", "N", "N", "N", "N", "N", "Ga", "Ga", "Ga", "Ga", "Ga", "Ga", "Ga", "Ga", "N", "N", "N", "N", "N", "N", "N", "N", "Ga", "Ga", "Ga", "Ga", "Ga", "Ga", "Ga", "Ga", "N", "N", "N", "N", "N", "N", "N", "N", "Ga", "Ga", "Ga", "Ga", "Ga", "Ga", "Ga", "Ga", "N", "N", "N", "N", "N", "N", "N", "N", "Ga", "Ga", "Ga", "Ga", "Ga", "Ga", "Ga", "Ga", "N", "N", "N", "N", "N", "N", "N", "N", "Ti", "Ti", "Ti", "Ti", "Rh", "Rh", "Ti", "Rh", "Rh", "Rh", "Ti", "Rh", "Ti", "Rh", "Rh", "Rh", "Ti", "Ti", "Ti", "Rh", "Rh", "Rh", "Rh", "Rh", "Rh", "Ti", "Ti", "Ti", "Rh", "Rh", "Rh", "Ti", "Ti", "Ti", "Rh", "Rh", "Rh", "Rh", "Rh", "Rh", "Ti", "Ti", "Ti", "Rh", "Rh", "Rh", "Rh", "Rh", "Rh", "Ti", "Ti", "Ti", "Rh", "Rh", "Rh", "Rh", "Rh", "Rh", "Ti", "Ti", "Ti", "Rh", "Rh", "Rh", "Ti", "Ti", "Ti", "Rh", "Rh", "Rh", "Rh", "Rh", "Rh"], "cartesian_positions_angstrom": [[-0.26, 7.211, -15.43], [1.918, 3.532, -15.404], [-2.36, 10.848, -15.443], [-2.454, 5.911, -15.071], [-4.689, 9.523, -15.199], [-0.418, 2.193, -15.121], [2.303, 1.289, -14.123], [2.383, 6.312, -13.867], [-0.062, 4.966, -13.778], [-2.046, 8.446, -13.798], [0.38, 10.033, -13.912], [-1.739, 13.619, -13.858], [0.57, 7.737, -12.97], [2.529, 3.967, -12.871], [-3.872, 10.036, -12.954], [-1.58, 11.268, -12.929], [-1.76, 6.334, -12.524], [0.291, 2.559, -12.842], [-0.262, 0.822, -12.264], [0.216, 5.342, -11.055], [-1.599, 8.532, -11.03], [-1.628, 6.403, -10.465], [-0.001, 3.617, -10.123], [3.133, 5.46, -10.727], [1.387, 8.17, -10.7], [-4.815, 8.36, -10.793], [-3.117, 11.114, -10.682], [0.034, 0.116, -10.501], [-0.063, 9.276, -10.056], [1.554, 6.368, -10.031], [-3.18, 9.227, -10.084], [-1.564, 12.062, -9.975], [-4.689, 11.999, -9.965], [1.755, 2.787, -10.631], [3.219, 3.723, -9.828], [1.574, 6.413, -8.108], [-0.03, 9.224, -8.129], [-3.182, 9.196, -8.14], [-1.579, 11.985, -8.042], [-4.744, 11.977, -8.029], [3.188, 3.698, -7.952], [1.568, 2.773, -7.409], [-1.597, 6.435, -8.274], [1.597, 8.293, -7.55], [-0.045, 5.516, -7.522], [-1.597, 8.241, -7.522], [-4.768, 8.286, -7.451], [-3.16, 11.026, -7.43], [3.179, 5.557, -7.417], [-0.016, 3.665, -8.145], [-1.568, 13.818, -7.392], [-4.773, 8.278, -5.508], [-3.176, 11.032, -5.49], [-3.186, 5.529, -5.562], [-1.595, 8.262, -5.547], [-1.601, 2.783, -5.486], [-0.023, 5.526, -5.545], [0.012, -0.0, -5.464], [1.578, 2.768, -5.476], [-1.583, 11.959, -4.855], [-4.767, 11.967, -4.85], [-0.002, 9.191, -4.89], [-3.175, 9.19, -4.868], [1.571, 6.454, -4.886], [-1.605, 6.437, -4.88], [3.188, 3.691, -4.858], [-0.007, 3.7, -4.857], [-1.594, 11.965, -2.917], [-4.783, 11.965, -2.917], [0.0, 9.204, -2.917], [-3.188, 9.204, -2.917], [1.594, 6.443, -2.917], [-1.594, 6.443, -2.917], [3.188, 3.682, -2.917], [0.0, 3.682, -2.917], [-4.783, 8.284, -2.277], [-3.188, 11.045, -2.277], [-3.188, 5.522, -2.277], [-1.594, 8.284, -2.277], [-1.594, 2.761, -2.277], [0.0, 5.522, -2.277], [0.0, 0.0, -2.277], [1.594, 2.761, -2.277], [-4.783, 8.284, -0.32], [-3.188, 11.045, -0.32], [-3.188, 5.522, -0.32], [-1.594, 8.284, -0.32], [-1.594, 2.761, -0.32], [0.0, 5.522, -0.32], [0.0, 0.0, -0.32], [1.594, 2.761, -0.32], [-1.594, 11.965, 0.32], [-4.783, 11.965, 0.32], [0.0, 9.204, 0.32], [-3.188, 9.204, 0.32], [1.594, 6.443, 0.32], [-1.594, 6.443, 0.32], [3.188, 3.682, 0.32], [0.0, 3.682, 0.32], [-1.594, 11.965, 2.277], [-4.783, 11.965, 2.277], [0.0, 9.204, 2.277], [-3.188, 9.204, 2.277], [1.594, 6.443, 2.277], [-1.594, 6.443, 2.277], [3.188, 3.682, 2.277], [0.0, 3.682, 2.277], [-4.783, 8.284, 2.917], [-3.188, 11.045, 2.917], [-3.188, 5.522, 2.917], [-1.594, 8.284, 2.917], [-1.594, 2.761, 2.917], [0.0, 5.522, 2.917], [0.0, 0.0, 2.917], [1.594, 2.761, 2.917], [-4.789, 8.3, 4.864], [-3.188, 11.061, 4.878], [-3.186, 5.529, 4.852], [-1.594, 8.302, 4.862], [-1.585, 2.754, 4.863], [0.012, 5.516, 4.864], [0.004, 0.006, 4.887], [1.604, 2.757, 4.874], [-1.592, 11.973, 5.538], [-4.779, 11.973, 5.541], [0.01, 9.219, 5.493], [-3.195, 9.216, 5.501], [1.61, 6.451, 5.49], [-1.586, 6.451, 5.466], [3.188, 3.686, 5.532], [0.006, 3.672, 5.509], [-1.583, 6.459, 7.39], [1.637, 6.458, 7.429], [0.024, 9.248, 7.436], [-3.223, 9.231, 7.448], [0.015, 3.64, 7.458], [3.186, 3.686, 7.498], [1.599, 0.932, 7.516], [-1.592, 11.978, 7.512], [-1.589, 8.308, 7.991], [0.018, 5.525, 7.979], [-3.161, 5.544, 8.065], [-3.185, 11.04, 8.138], [4.778, 2.783, 8.139], [3.187, 5.533, 8.149], [0.006, 11.049, 8.159], [1.602, 2.773, 8.174], [0.038, 5.47, 9.858], [-1.602, 8.361, 9.88], [-3.088, 5.607, 10.005], [-3.144, 11.027, 10.115], [4.772, 2.768, 10.123], [3.158, 5.53, 10.142], [1.61, 2.773, 10.179], [-0.032, 11.04, 10.181], [-1.486, 6.513, 10.583], [1.519, 6.509, 10.672], [-1.606, 11.991, 10.709], [0.026, 9.12, 10.687], [-0.022, 3.743, 10.673], [-4.75, 11.951, 10.711], [-3.147, 9.148, 10.731], [3.189, 3.717, 10.823], [-0.103, 7.242, 11.801], [-2.804, 8.605, 12.63], [-0.32, 4.082, 12.621], [-4.676, 11.728, 12.666], [-1.86, 12.693, 12.792], [1.932, 6.013, 12.867], [3.303, 3.788, 12.901], [-0.2, 9.411, 13.065], [1.171, 2.787, 13.898], [-0.622, 6.641, 14.067], [-2.955, 5.358, 14.093], [-2.892, 10.372, 14.128], [-5.157, 9.004, 14.359], [-5.62, 11.399, 15.045], [-1.163, 3.768, 15.056], [-3.176, 7.607, 15.139], [1.192, 5.141, 15.336], [-3.213, 12.736, 15.371], [-0.991, 8.915, 15.486], [-1.229, 11.317, 16.46], [3.293, 4.049, 16.302], [1.091, 7.621, 16.343], [-3.608, 9.971, 16.738], [0.872, 2.647, 16.63], [-1.299, 6.225, 16.722], [-3.478, 7.506, 17.627], [-5.648, 11.215, 17.601], [-1.342, 3.795, 17.59], [-0.903, 8.953, 18.013], [-3.109, 12.7, 17.971], [1.201, 5.266, 17.937], [-2.873, 10.327, 19.044], [1.336, 2.936, 19.047], [-0.762, 6.596, 19.06], [-0.484, 11.711, 19.06], [3.7, 4.305, 19.077], [1.643, 7.98, 19.044], [-2.719, 7.958, 20.119], [-4.847, 11.63, 20.117], [-0.589, 4.263, 20.117], [-0.152, 9.429, 20.492], [-2.3, 13.113, 20.494], [1.961, 5.734, 20.475], [-2.292, 10.658, 21.391], [1.958, 3.283, 21.399], [-0.152, 6.984, 21.389], [-4.687, 9.274, 21.76], [-0.422, 1.908, 21.746], [-2.541, 5.605, 21.751], [-2.552, 8.061, 22.655], [-4.67, 11.719, 22.656], [-0.417, 4.366, 22.646], [-0.309, 9.354, 23.023], [-2.437, 13.014, 23.036], [1.815, 5.662, 23.008], [-2.891, 10.318, 24.101], [1.369, 2.924, 24.089], [-0.753, 6.64, 24.079], [-0.488, 11.7, 24.119], [3.758, 4.316, 24.09], [1.653, 8.026, 24.099], [-3.327, 7.621, 25.187], [-5.456, 11.283, 25.196], [-1.206, 3.894, 25.166], [-1.092, 8.912, 25.5], [-3.212, 12.559, 25.546], [1.015, 5.191, 25.472], [-1.044, 11.365, 26.512], [3.201, 3.986, 26.495], [0.99, 7.646, 26.417], [-3.46, 10.004, 26.874], [0.808, 2.586, 26.842], [-1.37, 6.245, 26.792]]}}], "notes_on_the_results": {"notes": ["the search could add or remove atoms at the chemical potentials given, as if from a reservoir, and the interface energy includes what that gained; had the two crystals been their only source, with pure elements left over, the same cells would give 2.12 J/m², or less if those elements reacted in turn"]}, "run_times": ["structure search with the learned potential PET-MAD (236 atoms): 1,620 s on 16 vCPUs (AMD EPYC).", "r²SCAN relaxation in our DFT code (236 atoms): 644 s on 16 vCPUs (AMD EPYC).", "r²SCAN single point in our DFT code (236 atoms): 669 s on 60 vCPUs (AMD EPYC)."]}